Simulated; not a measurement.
{"formula": "Ca3Pt4Ga2", "space_group": "C2/m", "property": "relaxed structure and formation energy", "method": {"name": "r²SCAN", "program": "our DFT code", "known_error": "On alloys and other crystals with few anions or none in our tests, it missed measured formation enthalpies by 0.05 eV per atom and volumes by 1.5% on average. Its competing phases and elements may have used any of our builds. Put on one zero, their energies agreed within 0.13 meV per atom in nine of ten, but about one magnetic run in fifty ended in another state."}, "notes": ["A learned potential took the relaxation's first steps, and DFT finished it. No distortion of lower symmetry was looked for, except any that an order of spins or orbitals brings, so the crystal may be unstable against one.", "The values with spin–orbit coupling rest on a further run, with no atom moved. All the others leave it out. In our tests on six compounds, our DFT code and VASP differed by 0.01 eV per atom on average in the coupling's effect on the formation energy.", "The hull is built from a list of measured and predicted phases of these elements, in the same method. Most of those were relaxed by a learned potential and then loosely by DFT, which in a few left the potential's cell as it was.", "In our tests the cohesive energies of 22 transition metals missed by 0.4 eV per atom on average, and a compound carries its elements' errors in proportion.", "The states at the Fermi level are averaged over about 0.1 eV.", "A label such as Ca1 counts that element's sites, in the structure's order.", "The formation energy is relative to fcc Ca, fcc Pt and α-Ga.", "Our list of phases has no other structure of this formula, so none was compared."], "structure": {"cell": {"a": 10.442, "b": 4.25, "c": 8.654, "beta": 100.81}, "sites": [["Ca", "2a", 0, 0, 0], ["Ca", "4i", 0.3825, 0, 0.6165], ["Pt", "4i", 0.0949, 0, 0.6309], ["Pt", "4i", 0.2757, 0, 0.9107], ["Ga", "4i", 0.3114, 0, 0.2213]], "relaxed_in": "r²SCAN", "before_relaxation": {"source": "a calculated one from the Alexandria database", "space_group": "C2/m", "cell": {"a": 10.466, "b": 4.309, "c": 8.684, "beta": 100.4}, "sites": [["Ca", "2a", 0, 0, 0], ["Ca", "4i", 0.3817, 0, 0.6161], ["Pt", "4i", 0.0934, 0, 0.6314], ["Pt", "4i", 0.2766, 0, 0.911], ["Ga", "4i", 0.3132, 0, 0.2225]]}}, "values": {"formation_energy_eV_per_atom": -0.969, "energy_above_hull_meV_per_atom": 64, "cohesive_energy_eV_per_atom": 4.82, "band_gap_eV": 0.0, "states_at_fermi_level_per_eV_per_atom": 0.4, "unenhanced_sommerfeld_coefficient_mJ_per_K2_per_mol_of_atoms": 0.95, "density_g_per_cm3": 9.16, "volume_Å3_per_atom": 20.96, "magnetic_order": "none", "formation_energy_with_spin_orbit_eV_per_atom": -0.939, "band_gap_with_spin_orbit_eV": 0.0, "states_at_fermi_level_with_spin_orbit_per_eV_per_atom": 0.4, "dimensions_of_bonding": 3, "is_polar": false, "nearest_neighbours_Å": {"Pt–Ga": 2.5, "Ca–Pt": 2.96}, "neighbours": {"Ca1": "8 Pt (2 at 3.12, 4 at 3.15 and 2 at 3.52 Å), 6 Ga (2 at 3.45 and 4 at 3.67 Å) and 4 Ca at 3.94 Å", "Ca2": "6 Pt (1 at 2.96, 1 at 3.03 and 4 at 3.06 Å), 4 Ga (1 at 3.24, 1 at 3.36 and 2 at 3.41 Å) and 5 Ca (1 at 3.46, 2 at 3.76 and 2 at 3.94 Å)", "Pt1": "2 Ga at 2.58 Å, 2 Pt at 2.72 and 2.78 Å and 6 Ca (1 at 3.03, 4 at 3.06 and 1 at 3.52 Å)", "Pt2": "3 Ga (2 at 2.50 and 1 at 2.64 Å), 3 Pt (2 at 2.74 and 1 at 2.78 Å) and 4 Ca (1 at 2.96, 1 at 3.12 and 2 at 3.15 Å)", "Ga": "5 Pt (2 at 2.50, 2 at 2.58 and 1 at 2.64 Å) and 7 Ca at 3.24 to 3.67 Å [distorted icosahedron]"}, "lowest_mixture_of_other_formulas": [{"formula": "Ca2Pt3Ga", "space_group": "R-3m", "share_of_atoms": 0.444, "formation_energy_eV_per_atom": -1.05, "structure_is_from": "Alexandria"}, {"formula": "Ca2Pt2Ga", "space_group": "C2/c", "share_of_atoms": 0.37, "formation_energy_eV_per_atom": -1.052, "structure_is_from": "the Materials Project"}, {"formula": "CaPt2Ga2", "space_group": "P4/nmm", "share_of_atoms": 0.185, "formation_energy_eV_per_atom": -0.955, "structure_is_from": "OQMD"}], "energy_above_that_mixture_meV_per_atom": 64}, "notes_on_the_results": {"notes": ["No lower state came from starting with parallel spins."]}, "run_times": {"relaxation_and_ground_state": ["The learned potential PET-MAD, first guess at the structure, which DFT may not use (9 atoms): 10 s on 4 vCPUs (AMD EPYC).", "Our DFT code, r²SCAN single point, 2 runs (9 atoms): 12 s (200 k-points, light settings) and 15 s (60 k-points, spin-polarised) on 4 vCPUs (Intel Xeon).", "Our DFT code, r²SCAN single point, 3 runs (9 atoms): from 8 s (480 k-points) to 11 s (200 k-points, spin-polarised, light settings) on 16 vCPUs (AMD EPYC), summing to 29 s.", "Our DFT code, r²SCAN relaxation, 2 runs (9 atoms): 17 s (225 k-points, 6 steps) and 19 s (480 k-points, 4 steps) on 16 vCPUs.", "Our DFT code, r²SCAN single point with band energies (9 atoms, 240 k-points, bands at 368 k-points): 21 s on 16 vCPUs (AMD EPYC).", "Our DFT code, r²SCAN single point with density of states (9 atoms, 98 k-points, 784-point k-mesh for the density of states): 12 s on 16 vCPUs (AMD EPYC).", "Our DFT code, r²SCAN+SOC single point with density of states (9 atoms, 98 k-points, 784-point k-mesh for the density of states): 49 s on 16 vCPUs (AMD EPYC).", "Together these used 42 vCPU-minutes."]}}